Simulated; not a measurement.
{"formula": "Ca2Pd3In", "space_group": "R-3m", "property": "surface energy and work function", "of": {"face": "(0 1 -1 2)", "terminations": ["PdIn, with Ca at 1.00 Å beneath it as cut", "Ca, with 2 Pd at 0.97 Å beneath it as cut"]}, "method": {"name": "r²SCAN on a slab", "program": "dft", "known_error": "In our r²SCAN tests, work functions were 0.2 eV too low on average and up to 0.7 (37 faces of 16 crystals), and five elements' mean surface energies within 21% of measurement; compounds' are untested."}, "notes": ["The surface stress is rough: in our test on one face of a metal, it went from 0.8 to 1.9 N/m with the mesh and the thickness.", "The cut breaks 22.6 Ca–Pd (3.14 to 3.29 Å), 9.7 Ca–In (3.34 Å), 6.5 Ca–Ca (3.27 to 3.46 Å), 6.5 Pd–In (2.71 Å) and 6.5 Pd–Pd (2.86 Å) bonds per nm², for the two new faces together.", "The slab's two sides differ, so its energy and stress are their means, and any pair of numbers is in the order of the terminations.", "The slab is bare and stoichiometric. A learned potential (PET-OMat) chose its cut and starting positions, from which r²SCAN relaxed it, with its middle held. A reconstruction may have been missed, and no other thickness was tried."], "structure": {"cell": {"a": 5.712, "c": 12.905}, "sites": [["Ca", "6c", 0, 0, 0.3733], ["Pd", "9d", 0.5, 0, 0.5], ["In", "3a", 0, 0, 0]], "relaxed_in": "r²SCAN", "starting_structure": "a calculated one from the Alexandria database", "slab": {"atoms": 24, "thickness_A": 15.7, "surface_cell": {"a": 5.42, "b": 5.71, "gamma": 90.0}}}, "values": {"mean_surface_energy_J_per_m2": 1.04, "work_function_eV": [3.82, 2.76], "mean_tensile_surface_stress_averaged_over_directions_N_per_m": 1.2, "outer_atoms_move_out_from_slab_middle_A": [{"Pd": -0.28, "In": -0.01}, {"Ca": -0.03}]}, "ground_state": {"method": "r²SCAN", "program": "dft", "energy_above_hull_meV_per_atom": 0, "magnetic_order": "none"}, "notes_on_the_results": {"notes": ["Another cut of this face gives 1.04 J/m²."]}, "run_times": {"this_property": ["The learned potential PET-OMat, first guess at the structure, which DFT may not use (6 atoms): 6 s on 4 vCPUs (Intel Xeon).", "The learned potential PET-OMat, screening and relaxations of candidate slabs, 3 runs (at most 112 atoms): from 37 s (1 face) to 2.6 min (12 faces) on 16 vCPUs (Intel Xeon), summing to 3.9 min.", "r²SCAN relaxation in a fixed cell, 6 runs (cell with vacuum): from 25 s (24 atoms, 49 k-points, 4 steps) to 77 s (48 atoms, 28 k-points, 4 steps) on 16 vCPUs (AMD EPYC), summing to 4.9 min.", "r²SCAN single point, 9 runs: from 22 s (24 atoms, 100 k-points, cell with vacuum) to 83 s (48 atoms, 60 k-points, cell with vacuum) on 16 vCPUs, summing to 7.2 min.", "r²SCAN single point, 3 runs (6 atoms): from 32 s (1,500 k-points) to 82 s (1,700 k-points) on 4 vCPUs (AMD EPYC), summing to 2.6 min.", "Together these used 4.5 vCPU-hours.", "These runs were for 6 cuts of its faces together."]}}